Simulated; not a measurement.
{"formula": "Ag2SiS3", "space_group": "Cc", "property": "refractive index and optical absorption", "method": {"name": "r²SCAN by independent particles, moved to HSE06's gap, without excitons, local fields, phonons or spin–orbit coupling", "program": "dft", "known_error": "In our tests on 54 crystals with direct gaps over 1.2 eV, it missed the refractive index measured below the gap by 3% on average, while Abbe numbers were about a quarter too high, and absorption near the edge was often only half the measured."}, "notes": ["The onsets share the error of HSE06's gap. In our tests on 80 compounds of Cu or Ag, HSE06 missed the measured gap by 0.35 eV on average, and was usually too narrow.", "The remaining notes are on the crystal's structure and ground state.", "r²SCAN puts Cu's and Ag's filled d levels too high, so such a compound's gap is typically 0.6 to 1.1 eV too narrow, and can close."], "caution": "The crystal's structure or ground state is in some doubt; see the notes after the results.", "values": {"refractive_index_at_long_wavelengths": 2.45, "electronic_permittivity": 5.98, "refractive_index_at_589_nm": 2.6, "refractive_index_at_589_nm_by_polarisation": {"at 14° from a": 2.56, "at 28° from c": 2.6, "along b": 2.63}, "birefringence_at_long_wavelengths": 0.064, "birefringence_at_589_nm": 0.071, "abbe_number": null, "onset_of_direct_absorption_at_1_per_μm_eV": 2.76, "onset_above_band_gap_eV": 0.26, "onset_of_direct_absorption_at_10_per_μm_eV": 3.47, "direct_absorption_at_589_nm_per_μm": 0, "efficiency_of_an_ideal_solar_cell_0.5_μm_thick_by_direct_absorption_percent": 8.2}, "structure": {"cell": {"a": 6.601, "b": 12.344, "c": 6.428, "beta": 103.86}, "sites": [["Ag", "4a", 0, 0.0999, 0], ["Ag", "4a", 0.0319, 0.2621, 0.5146], ["Si", "4a", 0.4778, 0.0792, 0.4841], ["S", "4a", 0.1036, 0.4399, 0.3373], ["S", "4a", 0.1292, 0.282, 0.9156], ["S", "4a", 0.1543, 0.0806, 0.4098]], "relaxed_in": "r²SCAN", "starting_structure": "a calculated one from the Open Quantum Materials Database"}, "ground_state": {"method": "r²SCAN", "program": "dft", "energy_above_hull_meV_per_atom": 14, "magnetic_order": "none"}, "notes_on_the_results": {"notes": ["Every transition is moved up by 0.67 eV, which makes the least direct gap 2.55 eV, as in HSE06. The band gap in HSE06 is 2.49 eV, and without phonons nothing is absorbed between the two.", "The transition across r²SCAN's least direct gap, at Γ, is allowed: its Kane energy 2|p|²/m is 1.32 eV, as a mean over polarisations.", "Some polarisation reaches 1 per μm at 2.58 eV, and at 2.87 eV all of them do, a spread of 0.29 eV. The first polarisation lies at 24° from c and the last nearly perpendicular to the bc plane, 72° apart.", "Up to 10 eV, the mean ε₂, smoothed, has peaks of 7.6 at 5.9 eV and 7.5 at 8.1 eV.", "The mean index rises by 0.1547 from 656 to 486 nm, for an Abbe number of 10.3, which doesn't count, since the crystal absorbs at or near those wavelengths.", "Sunlight (AM1.5G) offers 6.3 mA/cm² above the band gap of 2.49 eV, of which a film 500 nm thick on a mirror, with no reflection at its front, absorbs 4.1 by direct transitions. With only the radiative loss of a perfect absorber with that gap, a film's efficiency would be 8.2%.", "The remaining notes are on the crystal's structure and ground state.", "Started from a learned potential's guess instead, DFT relaxes the crystal into another form, with space group Cc and 20.89 Å³ per atom, which is 10 meV per atom lower.", "Another structure of this formula, one from the Materials Project in space group P2_1/c, lies 11 meV per atom below the crystal."]}, "run_times": {"this_property": ["HSE06 single point with band energies (12 atoms, 36 k-points, bands at 4 k-points): 35 s on 16 vCPUs (AMD EPYC).", "r²SCAN single point with independent-particle optics, 2 runs (12 atoms, 80 k-points): 23 s (1 k-point for the optics, 21 empty bands) and 4.3 min (49 empty bands) on 4 vCPUs (AMD EPYC).", "Together these used 28 vCPU-minutes."]}}